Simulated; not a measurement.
{"formula": "Ti3Ga", "space_group": "P6_3/mmc", "property": "Bader charges", "method": {"name": "r²SCAN, with Bader's analysis of the density", "program": "our DFT code", "known_error": "In our tests on over 100 crystals, our DFT code's and VASP's mean charges of an element differed by 0.01 e in the median, and by about 0.3 e at most, in perchlorates, where our DFT code's match a calculation with all the electrons."}, "notes": ["A Bader charge is not an oxidation state: in a salt it's usually smaller, and in an alloy it also counts how the atoms share the space.", "Our own script averages the atoms' charges, and gives any maximum of the density on a bond between two like atoms of a non-metal or metalloid to those atoms.", "Electrons between the atoms, as in an electride, count as an atom's unless the density has a maximum there."], "values": {"mean_charges_e": {"Ti": 0.56, "Ga": -1.69}, "mean_basin_volumes_Å3": {"Ti": 14.0, "Ga": 22.5}}, "structure": {"cell": {"a": 5.684, "c": 4.62}, "sites": [["Ti", "6h", 0.8294, 0.6588, 0.25], ["Ga", "2c", "1/3", "2/3", 0.25]], "relaxed_in": "r²SCAN", "starting_structure": "a measured one from the Crystallography Open Database"}, "ground_state": {"method": "r²SCAN", "program": "our DFT code", "energy_above_hull_meV_per_atom": 0, "magnetic_order": "none"}, "run_times": {"this_property": ["Our DFT code, r²SCAN single point with Bader charges (8 atoms, 891 k-points): 28 s on 4 vCPUs (AMD EPYC)."]}}